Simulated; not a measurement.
{"material": "amorphous SiO₂/largely crystalline HfO₂ with an oxide layer of 50% Ge and 50% Zr", "family": "dipole layers between amorphous silica and largely crystalline hafnia", "design": {"dopant": "Ge", "codopant": "Zr", "share": 50}, "added_cations_1e14_per_cm2": {"Ge": 3.63, "Zr": 3.63}, "method": "Learned potentials made this structure. NEP89 quenched the two films, and PET-MAD relaxed them, and then, with every mass set to 25 u, melted the middle of the stack at 5000 K, held it at 3200 K for 4.5 ps, cooled it to 1400 K in 9 ps and then to 100 K, and relaxed it. r²SCAN at 500 eV (PAW, Γ point, dipole correction) then relaxed it for up to 12 steps, towards 0.12 eV/Å. Atoms tagged 0 stayed where the potentials put them, and those tagged 2 moved as one body. The undoped stacks' and crystalline oxides' values were calculated beforehand in the DFT code, with the same PAW files. A threshold shift is the vacuum step of a blank, which is the same stack with a layer of HfO₂, less this stack's.", "check_against_measurements": "This method missed its check: for six elements, differences between mean shifts were 0.32 V off, where 0.25 was allowed and predicting no change gives 0.44. That supports a large change's direction, and not its size. The other quantities are unchecked. No measured shift was compared for Ge. No measured shift was compared for Zr.", "limits": "There is no silicon channel, gate metal or fixed charge, and the layer was put at the interface by hand. The potentials have no explicit long-range electrostatics. PET-MAD's energies favour large dipoles more than r²SCAN's do, so it probably exaggerates differences between layers. The slab's free faces can set its gap. The melt's height is fixed by an assumed volume for each oxide, which the added thickness mostly repeats.", "note": "This is one small glass. Its step scatters from glass to glass by 0.6 to 1.2 V, depending on the layer, so only the mean of many is a prediction. A state's shares are as the DFT code divides it among the atoms, and another division would give other shares.", "zero_of_the_shifts": "The blank only adds HfO₂ to HfO₂, which should shift nothing, yet its vacuum step lies 0.26 ± 0.05 V from that of the stack with no layer, for an unknown cause. So the zero of these shifts is unsure by about that much, and those from the blank were mostly more negative than the measured ones. This layer's mean shift is negative from the blank and positive from the stack with no layer, so the calculation doesn't show which way it moves a threshold.", "threshold_shift_of_all_cells_V": {"mean": -0.046, "standard_error": 0.062, "cells": 127, "mean_from_the_stack_with_no_layer": 0.218}, "r2SCAN": {"vacuum_step_hafnia_less_silica_eV": -1.226, "slab_gap_eV": 3.829, "highest_filled_state_shares": {"O": 0.95, "Si": 0.0, "Hf": 0.02, "Zr": 0.01, "Ge": 0.01}, "lowest_empty_state_shares": {"O": 0.33, "Si": 0.01, "Hf": 0.02, "Zr": 0.55, "Ge": 0.08}, "threshold_shift_V": -0.188, "largest_force_left_eV_per_angstrom": 0.054, "dopants": {"Ge": {"effective_coordination_number": 4.41, "oxygen_bond_angstrom": 1.792, "share_of_its_oxygens_on_Si": 0.29, "share_of_its_oxygens_on_Hf": 0.35}, "Zr": {"effective_coordination_number": 5.14, "oxygen_bond_angstrom": 2.084, "share_of_its_oxygens_on_Si": 0.24, "share_of_its_oxygens_on_Hf": 0.52}}, "Si_O_Si_bridges": 44, "oxygens_on_one_Si": 8, "O_O_bonds": 0}, "structure_from_the_learned_potentials": {"cell_angstrom": [10.5, 10.5, 29.0], "elements": "O O O O O Si Si O Si Si Si O Si Si O O O Si O Si Si O O Si Si Si O O O O O Si O O O O O O O O Si O O O Si O O O O O O O O Si O O O Si Si O Si Si Si O Si O Si O O O O O Hf O O O Hf O Hf O O O O O O O Hf O O O Hf Hf O O O O Hf O O O O O O Hf Hf O Hf O Hf O O Hf O O Hf Hf O O Hf O Hf O Hf O Hf O Hf O O Hf O Hf O O Hf O O O O O O O Hf Hf Zr O Ge Ge O O O Zr O O Zr O Ge O O O O O O O O Zr Ge O", "tags": "101011000000111100101101001100010011001110100001010111001011010010110110211222221212112212212221212111111112222111222112211211122212121221211211111111111111111111111111", "positions_angstrom": [[9.789, 7.188, 10.708], [6.463, 9.793, 5.199], [8.776, 5.402, 12.658], [7.145, 3.904, 5.58], [7.082, 2.068, 15.378], [9.306, 0.722, 8.952], [5.062, 9.721, 6.037], [4.737, 3.018, 6.123], [2.286, 0.317, 6.117], [1.471, 7.931, 7.386], [6.609, 5.971, 8.472], [3.157, 4.156, 7.853], [2.242, 5.412, 11.821], [9.706, 5.664, 11.331], [1.155, 8.052, 8.976], [7.702, 4.67, 15.008], [5.326, 6.929, 8.098], [5.747, 4.28, 6.315], [2.457, 6.931, 12.348], [3.699, 2.698, 7.313], [0.136, 8.506, 10.151], [4.37, 2.536, 11.37], [3.79, 0.089, 5.481], [3.967, 2.996, 12.914], [8.681, 3.822, 6.148], [6.807, 9.943, 8.466], [9.774, 9.824, 9.677], [4.91, 8.314, 11.234], [4.597, 8.189, 5.927], [6.177, 4.528, 7.866], [0.676, 4.201, 8.492], [3.8, 1.802, 10.023], [8.748, 3.639, 7.768], [8.982, 10.395, 5.26], [0.651, 5.141, 11.848], [6.688, 6.398, 10.093], [1.889, 9.407, 6.828], [8.011, 6.479, 7.751], [9.77, 2.117, 9.669], [7.661, 0.768, 8.903], [2.167, 4.064, 9.143], [4.516, 2.015, 8.532], [5.603, 0.161, 12.418], [9.978, 0.842, 7.476], [9.97, 1.032, 5.86], [5.452, 10.163, 7.576], [8.366, 7.775, 5.437], [2.347, 2.56, 9.801], [2.732, 6.909, 7.133], [1.049, 8.996, 11.373], [0.962, 0.732, 5.252], [5.455, 3.167, 13.583], [6.189, 7.787, 14.868], [1.942, 8.458, 12.604], [9.45, 2.54, 5.501], [2.49, 1.681, 6.99], [7.355, 8.078, 12.146], [7.912, 9.303, 5.778], [6.421, 7.87, 10.816], [6.775, 9.018, 9.748], [9.066, 6.73, 6.492], [8.684, 4.163, 13.716], [4.341, 6.862, 6.788], [4.889, 5.607, 5.883], [4.413, 9.819, 11.691], [9.337, 5.275, 5.81], [9.733, 3.629, 9.044], [3.856, 0.214, 10.412], [0.046, 7.358, 6.822], [2.618, 5.18, 10.239], [9.186, 4.661, 10.162], [7.828, 9.237, 7.412], [9.532, 9.439, 22.261], [1.097, 7.694, 18.136], [6.905, 3.518, 17.765], [0.145, 0.689, 21.982], [6.864, 7.688, 23.352], [5.713, 2.439, 23.791], [4.273, 2.437, 22.272], [2.904, 9.43, 23.734], [1.561, 2.486, 16.281], [0.46, 5.939, 23.797], [9.382, 4.318, 18.132], [5.713, 5.942, 23.791], [6.747, 5.836, 19.488], [9.518, 2.041, 16.473], [6.865, 4.189, 23.357], [2.903, 5.933, 23.745], [3.974, 9.536, 19.981], [0.146, 4.187, 21.985], [9.53, 2.439, 22.264], [2.588, 7.77, 19.683], [2.867, 0.687, 21.786], [5.393, 4.187, 21.975], [2.904, 2.429, 23.75], [3.757, 0.893, 18.091], [9.531, 5.939, 22.26], [6.675, 2.405, 19.96], [0.461, 2.436, 23.801], [1.367, 4.444, 18.109], [9.262, 2.376, 19.903], [4.214, 4.262, 18.374], [3.922, 7.73, 18.105], [5.205, 2.422, 18.478], [0.067, 5.976, 18.603], [9.228, 5.956, 20.149], [10.496, 9.43, 18.39], [5.394, 7.685, 21.966], [4.276, 5.935, 22.271], [2.87, 7.675, 21.786], [8.152, 2.442, 23.729], [7.823, 7.654, 19.561], [4.871, 10.161, 16.179], [4.018, 6.056, 20.128], [1.613, 7.684, 23.371], [1.611, 4.184, 23.377], [8.121, 4.189, 21.772], [10.159, 3.791, 14.35], [5.114, 6.085, 18.317], [8.12, 0.693, 21.772], [6.861, 0.689, 23.355], [9.904, 9.665, 16.227], [2.489, 0.727, 19.707], [8.152, 9.439, 23.722], [2.683, 4.285, 19.714], [1.514, 2.58, 19.819], [7.706, 0.625, 19.718], [2.868, 4.176, 21.793], [0.462, 9.436, 23.798], [4.278, 9.435, 22.263], [9.26, 9.23, 20.073], [1.613, 0.685, 23.373], [3.983, 2.416, 20.165], [0.149, 7.689, 21.977], [7.964, 4.04, 19.556], [5.713, 9.439, 23.785], [8.153, 5.943, 23.724], [1.441, 9.445, 19.938], [8.123, 7.687, 21.77], [6.648, 9.363, 19.699], [1.491, 6.012, 20.06], [5.391, 0.689, 21.97], [0.263, 2.694, 18.182], [5.113, 9.512, 18.087], [6.688, 1.571, 13.409], [2.126, 10.182, 15.849], [0.239, 2.352, 15.158], [0.66, 9.883, 15.007], [3.297, 1.888, 13.902], [3.201, 9.476, 12.72], [5.84, 5.438, 16.448], [8.138, 0.561, 16.312], [8.824, 0.172, 18.147], [3.069, 4.359, 12.752], [3.517, 1.095, 15.819], [7.632, 10.251, 14.314], [6.377, 3.701, 16.025], [8.681, 7.62, 14.715], [8.978, 7.312, 17.888], [0.99, 8.56, 13.92], [4.863, 2.734, 16.371], [0.142, 0.892, 14.173], [8.145, 2.824, 12.956], [6.466, 0.731, 17.934], [6.452, 7.783, 17.717], [7.444, 6.804, 16.074], [7.425, 8.509, 13.843], [0.916, 0.71, 18.302]]}, "structure_after_r2SCAN": {"cell_angstrom": [10.5, 10.5, 29.0], "elements": "O O O O O Si Si O Si Si Si O Si Si O O O Si O Si Si O O Si Si Si O O O O O Si O O O O O O O O Si O O O Si O O O O O O O O Si O O O Si Si O Si Si Si O Si O Si O O O O O Hf O O O Hf O Hf O O O O O O O Hf O O O Hf Hf O O O O Hf O O O O O O Hf Hf O Hf O Hf O O Hf O O Hf Hf O O Hf O Hf O Hf O Hf O Hf O O Hf O Hf O O Hf O O O O O O O Hf Hf Zr O Ge Ge O O O Zr O O Zr O Ge O O O O O O O O Zr Ge O", "tags": "101011000000111100101101001100010011001110100001010111001011010010110110211222221212112212212221212111111112222111222112211211122212121221211211111111111111111111111111", "positions_angstrom": [[9.712, 7.284, 10.61], [6.463, 9.793, 5.199], [8.624, 5.497, 12.46], [7.145, 3.904, 5.58], [6.76, 2.076, 14.987], [9.289, 0.763, 8.944], [5.062, 9.721, 6.037], [4.737, 3.018, 6.123], [2.286, 0.317, 6.117], [1.471, 7.931, 7.386], [6.609, 5.971, 8.472], [3.157, 4.156, 7.853], [2.144, 5.494, 11.702], [9.614, 5.765, 11.206], [1.154, 8.077, 8.96], [7.512, 4.68, 14.697], [5.326, 6.929, 8.098], [5.747, 4.28, 6.315], [2.429, 6.96, 12.282], [3.699, 2.698, 7.313], [0.111, 8.563, 10.095], [4.58, 2.574, 11.328], [3.79, 0.089, 5.481], [3.912, 3.123, 12.783], [8.681, 3.822, 6.148], [6.807, 9.943, 8.466], [9.751, 9.872, 9.652], [4.751, 8.275, 11.06], [4.597, 8.189, 5.927], [6.177, 4.528, 7.866], [0.676, 4.201, 8.492], [3.828, 1.839, 10.026], [8.748, 3.639, 7.768], [8.982, 10.395, 5.26], [0.559, 5.247, 11.72], [6.627, 6.352, 10.08], [1.889, 9.407, 6.828], [8.011, 6.479, 7.751], [9.759, 2.15, 9.672], [7.642, 0.779, 8.914], [2.167, 4.112, 9.128], [4.516, 2.015, 8.532], [5.554, 0.042, 12.214], [9.978, 0.842, 7.476], [9.97, 1.032, 5.86], [5.452, 10.163, 7.576], [8.366, 7.775, 5.437], [2.413, 2.669, 9.895], [2.732, 6.909, 7.133], [1.047, 9.052, 11.292], [0.962, 0.732, 5.252], [5.322, 3.489, 13.55], [6.002, 7.903, 14.605], [1.872, 8.46, 12.538], [9.45, 2.54, 5.501], [2.49, 1.681, 6.99], [7.245, 8.052, 11.998], [7.912, 9.303, 5.778], [6.288, 7.838, 10.724], [6.713, 8.99, 9.7], [9.066, 6.73, 6.492], [8.471, 4.194, 13.418], [4.341, 6.862, 6.788], [4.889, 5.607, 5.883], [4.293, 9.768, 11.588], [9.337, 5.275, 5.81], [9.727, 3.651, 9.031], [3.719, 0.262, 10.393], [0.046, 7.358, 6.822], [2.573, 5.309, 10.138], [9.13, 4.74, 10.05], [7.828, 9.237, 7.412], [9.156, 9.443, 21.775], [0.705, 7.712, 17.69], [6.52, 3.553, 17.271], [-0.232, 0.693, 21.496], [6.487, 7.692, 22.866], [5.336, 2.443, 23.306], [3.896, 2.441, 21.786], [2.528, 9.434, 23.248], [1.351, 2.435, 15.822], [0.084, 5.943, 23.311], [9.005, 4.318, 17.663], [5.336, 5.946, 23.306], [6.363, 5.818, 19.028], [9.246, 2.06, 15.989], [6.488, 4.193, 22.871], [2.526, 5.937, 23.259], [3.623, 9.514, 19.519], [-0.231, 4.191, 21.499], [9.153, 2.443, 21.778], [2.223, 7.769, 19.198], [2.49, 0.691, 21.3], [5.016, 4.191, 21.49], [2.527, 2.433, 23.264], [3.47, 0.861, 17.653], [9.154, 5.943, 21.774], [6.316, 2.43, 19.497], [0.084, 2.44, 23.315], [0.988, 4.426, 17.63], [8.912, 2.419, 19.466], [3.837, 4.266, 17.89], [3.552, 7.728, 17.615], [4.861, 2.441, 18.004], [-0.297, 5.971, 18.124], [8.861, 5.972, 19.665], [10.177, 9.482, 17.981], [5.017, 7.689, 21.48], [3.899, 5.939, 21.785], [2.494, 7.679, 21.3], [7.775, 2.446, 23.243], [7.447, 7.641, 19.104], [4.6, 10.11, 15.753], [3.645, 6.069, 19.634], [1.236, 7.688, 22.885], [1.234, 4.188, 22.891], [7.744, 4.193, 21.286], [9.963, 3.736, 13.92], [4.748, 6.082, 17.82], [7.744, 0.697, 21.286], [6.484, 0.693, 22.869], [9.575, 9.702, 15.876], [2.163, 0.749, 19.236], [7.775, 9.443, 23.236], [2.315, 4.294, 19.228], [1.156, 2.595, 19.379], [7.336, 0.656, 19.263], [2.491, 4.18, 21.307], [0.085, 9.44, 23.313], [3.901, 9.439, 21.777], [8.899, 9.193, 19.585], [1.236, 0.689, 22.887], [3.62, 2.425, 19.682], [-0.228, 7.693, 21.491], [7.575, 4.063, 19.065], [5.336, 9.443, 23.299], [7.776, 5.947, 23.238], [1.105, 9.463, 19.492], [7.746, 7.691, 21.284], [6.303, 9.383, 19.244], [1.119, 6.009, 19.576], [5.014, 0.693, 21.484], [-0.123, 2.69, 17.781], [4.787, 9.468, 17.659], [6.45, 1.645, 13.049], [1.832, 10.11, 15.628], [0.023, 2.298, 14.731], [0.394, 9.848, 14.732], [3.312, 1.841, 13.538], [3.138, 9.463, 12.694], [5.465, 5.459, 15.941], [7.814, 0.618, 15.957], [8.582, 0.337, 17.779], [2.927, 4.374, 12.576], [3.244, 1.015, 15.444], [7.511, 10.353, 13.974], [5.943, 3.732, 15.477], [8.503, 7.64, 14.471], [8.573, 7.237, 17.401], [0.817, 8.462, 13.763], [4.498, 2.688, 15.957], [0.014, 0.816, 13.77], [7.869, 2.913, 12.584], [6.163, 0.733, 17.476], [6.096, 7.757, 17.334], [7.214, 6.748, 15.718], [7.279, 8.599, 13.636], [0.616, 0.743, 17.859]]}, "run_times": ["melt and quench of 2 cells with the learned potential PET-MAD, 64 runs (168 atoms): 2,109 to 6,136 s each on 4 vCPUs (AMD EPYC, Intel Xeon).", "r²SCAN relaxation, 128 runs (168 atoms): 109 to 1,569 s each on 16 vCPUs (AMD EPYC, Intel Xeon).", "HSE06 single point, 4 runs (168 atoms): 424 to 1,477 s each on 16 vCPUs (AMD EPYC, Intel Xeon)."]}